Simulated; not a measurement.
{"formula": "C5H5AgClN5O4", "space_group": "P-1", "property": "Bader charges", "method": {"name": "r²SCAN+rVV10, with Bader's analysis of the density", "program": "our DFT code", "known_error": "In our tests on over 100 crystals, our DFT code's and VASP's mean charges of an element differed by 0.01 e in the median, and by about 0.3 e at most, in perchlorates, where our DFT code's match a calculation with all the electrons."}, "notes": ["Sites are numbered by element in the order of the structure's list, and are given only where an element's atoms differ by 0.05 e or more.", "A Bader charge is not an oxidation state: in a salt it's usually smaller, and in an alloy it also counts how the atoms share the space.", "Our own script averages the atoms' charges, and gives any maximum of the density on a bond between two like atoms of a non-metal or metalloid to those atoms.", "The remaining notes are on the crystal's structure and ground state.", "r²SCAN+rVV10 puts Cu's and Ag's filled d levels too high, so such a compound's gap is typically 0.6 to 1.1 eV too narrow, and can close."], "structure": {"cell": {"a": 5.799, "b": 8.164, "c": 10.181, "alpha": 109.66, "beta": 92.54, "gamma": 102.9}, "sites": [["Ag", "2i", 0.0062, 0.431, 0.1135], ["C", "2i", 0.3142, 0.3212, 0.8751], ["C", "2i", 0.3217, 0.3889, 0.6765], ["C", "2i", 0.4019, 0.2133, 0.0287], ["C", "2i", 0.4277, 0.796, 0.2906], ["C", "2i", 0.4866, 0.2919, 0.6285], ["O", "2i", 0.0127, 0.9226, 0.8064], ["O", "2i", 0.0424, 0.8719, 0.5662], ["O", "2i", 0.0996, 0.3747, 0.3592], ["O", "2i", 0.3081, 0.7844, 0.6968], ["N", "2i", 0.2321, 0.4059, 0.7991], ["N", "2i", 0.2624, 0.3135, 1.0001], ["N", "2i", 0.2718, 0.894, 0.3218], ["N", "2i", 0.4597, 0.8418, 0.0673], ["N", "2i", 0.4805, 0.2257, 0.8338], ["H", "2i", 0.1938, 0.9054, 0.4105], ["H", "2i", 0.2186, 0.9507, 0.2551], ["H", "2i", 0.2552, 0.457, 0.6142], ["H", "2i", 0.4024, 0.1808, 0.1229], ["H", "2i", 0.4507, 0.718, 0.4717], ["Cl", "2i", 0.0669, 0.8006, 0.6775]], "relaxed_in": "r²SCAN+rVV10", "starting_structure": "a measured one from the Crystallography Open Database"}, "values": {"mean_charges_e": {"Ag": 0.6, "C": 0.88, "O": -1.05, "N": -1.12, "H": 0.3, "Cl": 3.3}, "charges_of_unlike_sites_e": {"C1": 1.62, "C2": 0.54, "C3": 1.11, "C4": 1.08, "C5": 0.05, "N1": -1.31, "N2": -1.27, "N3": -1.31, "N4": -0.72, "N5": -0.97, "H1": 0.52, "H2": 0.51, "H3": 0.15, "H4": 0.18, "H5": 0.14}, "mean_basin_volumes_Å3": {"Ag": 21.4, "C": 7.9, "O": 16.4, "N": 13.0, "H": 4.3, "Cl": 5.4}}, "ground_state": {"method": "r²SCAN+rVV10", "program": "our DFT code", "energy_above_hull_meV_per_atom": 570, "magnetic_order": "none"}, "run_times": {"this_property": ["Our DFT code, r²SCAN+rVV10 single point with Bader charges (42 atoms, 96 k-points): 40 s on 16 vCPUs (AMD EPYC)."]}}